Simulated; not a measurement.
{"material": "amorphous SiO₂/largely crystalline HfO₂ with an oxide layer of 50% Al and 50% Ra", "family": "dipole layers between amorphous silica and largely crystalline hafnia", "design": {"dopant": "Ra", "codopant": "Al", "share": 50}, "added_cations_1e14_per_cm2": {"Al": 3.63, "Ra": 3.63}, "method": "Learned potentials made this structure. NEP89 quenched the two films, and PET-MAD relaxed them, and then, with every mass set to 25 u, melted the middle of the stack at 5000 K, held it at 3200 K for 4.5 ps, cooled it to 1400 K in 9 ps and then to 100 K, and relaxed it. r²SCAN at 500 eV (PAW, Γ point, dipole correction) then relaxed it for up to 12 steps, towards 0.12 eV/Å. Atoms tagged 0 stayed where the potentials put them, and those tagged 2 moved as one body. The undoped stacks' and crystalline oxides' values were calculated beforehand in the DFT code, with the same PAW files. A threshold shift is the vacuum step of a blank, which is the same stack with a layer of HfO₂, less this stack's.", "check_against_measurements": "This method missed its check: for six elements, differences between mean shifts were 0.32 V off, where 0.25 was allowed and predicting no change gives 0.44. That supports a large change's direction, and not its size. The other quantities are unchecked. Measured with Al alone, in other stacks: +40 mV for each 10¹⁴/cm² (Suarez-Segovia et al., IEEE Electron Device Letters), and +0.12 V for 0.56 nm of its oxide (Zheng et al., IEEE Transactions on Electron Devices, 2022). No measured shift was compared for Ra.", "limits": "There is no silicon channel, gate metal or fixed charge, and the layer was put at the interface by hand. The potentials have no explicit long-range electrostatics. PET-MAD's energies favour large dipoles more than r²SCAN's do, so it probably exaggerates differences between layers. The slab's free faces can set its gap. The melt's height is fixed by an assumed volume for each oxide, which the added thickness mostly repeats.", "note": "This is one small glass. Its step scatters from glass to glass by 0.6 to 1.2 V, depending on the layer, so only the mean of many is a prediction. A state's shares are as the DFT code divides it among the atoms, and another division would give other shares.", "zero_of_the_shifts": "The blank only adds HfO₂ to HfO₂, which should shift nothing, yet its vacuum step lies 0.26 ± 0.05 V from that of the stack with no layer, for an unknown cause. So the zero of these shifts is unsure by about that much, and those from the blank were mostly more negative than the measured ones.", "threshold_shift_of_all_cells_V": {"mean": -0.494, "standard_error": 0.077, "cells": 127, "mean_from_the_stack_with_no_layer": -0.227}, "r2SCAN": {"vacuum_step_hafnia_less_silica_eV": -1.965, "slab_gap_eV": 2.38, "highest_filled_state_shares": {"Si": 0.04, "O": 0.95, "Hf": 0.0, "Al": 0.0, "Ra": 0.01}, "lowest_empty_state_shares": {"Si": 0.0, "O": 0.41, "Hf": 0.59, "Al": 0.0, "Ra": 0.0}, "threshold_shift_V": 0.804, "largest_force_left_eV_per_angstrom": 0.347, "dopants": {"Al": {"effective_coordination_number": 4.17, "oxygen_bond_angstrom": 1.807, "share_of_its_oxygens_on_Si": 0.53, "share_of_its_oxygens_on_Hf": 0.47}, "Ra": {"effective_coordination_number": 5.59, "oxygen_bond_angstrom": 2.825, "share_of_its_oxygens_on_Si": 0.6, "share_of_its_oxygens_on_Hf": 0.45}}, "Si_O_Si_bridges": 42, "oxygens_on_one_Si": 12, "O_O_bonds": 0}, "structure_from_the_learned_potentials": {"cell_angstrom": [10.5, 10.5, 30.0], "elements": "Si Si O O Si O Si O Si Si O O O O O O Si O O Si O O Si O O O O O Si O O O O Si O O Si Si O O Si O Si Si O O Si Si O O O O O O Si O O O O O O O Si O O Si O Si Si O O Si O O O O O O Hf O Hf O O O Hf O O O O O O O Hf O O Hf O O O Hf O Hf Hf Hf Hf O Hf O Hf Hf O Hf O O O O O Hf O O Hf Hf O O Hf Hf O O O O O O O O O Hf Hf O O O Hf O Hf Hf Al O Al O O O Ra Al O Ra O O O O O Al Ra Ra", "tags": "010100001110000111011110010011111110011000011100010101100011100111101110222111122111211111221222111121221221211221212112212121111211122211211112111111111111111111", "positions_angstrom": [[4.026, 0.804, 6.203], [2.902, 4.373, 15.42], [7.85, 9.579, 5.357], [8.056, 5.823, 9.781], [6.425, 9.243, 6.115], [7.815, 1.216, 8.571], [9.622, 6.257, 6.032], [5.628, 2.714, 8.851], [4.902, 8.088, 10.766], [2.773, 2.483, 10.891], [2.445, 5.792, 11.669], [0.784, 2.546, 5.512], [5.471, 4.987, 5.564], [0.204, 5.222, 5.332], [9.85, 6.064, 7.651], [6.187, 7.643, 9.841], [6.937, 2.084, 9.619], [1.83, 9.768, 9.355], [6.724, 6.075, 7.624], [6.643, 6.256, 9.205], [10.235, 4.449, 9.747], [3.523, 3.793, 10.205], [1.75, 4.689, 12.63], [9.876, 7.841, 5.686], [8.093, 5.905, 5.523], [4.736, 9.716, 10.648], [2.8, 4.302, 5.452], [1.184, 4.244, 7.525], [8.783, 4.561, 10.473], [6.465, 1.189, 10.87], [1.455, 6.331, 9.236], [2.12, 1.823, 9.56], [0.437, 5.356, 13.28], [4.677, 3.99, 9.122], [5.581, 5.153, 9.787], [3.598, 0.368, 7.737], [8.024, 10.09, 8.481], [2.285, 6.905, 10.489], [8.747, 4.788, 12.064], [4.524, 2.376, 6.047], [1.084, 0.961, 5.816], [5.212, 10.276, 5.731], [9.383, 9.387, 5.927], [9.013, 8.918, 11.171], [2.904, 4.384, 13.806], [4.084, 1.774, 11.525], [1.238, 4.073, 5.913], [2.177, 0.593, 8.526], [4.113, 4.438, 7.704], [7.25, 9.08, 14.867], [6.049, 7.687, 5.716], [3.683, 7.399, 9.898], [2.629, 0.649, 5.335], [8.175, 9.335, 9.868], [8.184, 8.326, 13.75], [6.734, 9.429, 7.717], [9.28, 9.691, 7.532], [1.032, 0.646, 7.403], [7.887, 3.247, 10.18], [1.705, 3.228, 11.886], [2.069, 0.227, 11.92], [10.432, 10.447, 5.234], [4.257, 4.004, 6.147], [8.07, 9.312, 12.461], [3.825, 5.609, 15.922], [1.362, 9.764, 10.898], [1.637, 8.166, 11.292], [0.467, 5.274, 8.545], [5.129, 0.515, 11.535], [9.48, 7.404, 11.397], [10.266, 9.937, 11.103], [6.55, 6.152, 6.03], [5.767, 9.772, 23.954], [8.233, 8.352, 22.611], [3.218, 9.895, 24.067], [4.649, 9.856, 20.14], [6.365, 4.268, 15.124], [0.431, 1.168, 21.986], [5.368, 4.534, 19.842], [0.24, 9.923, 24.11], [10.069, 1.349, 23.757], [7.033, 2.34, 17.337], [0.392, 8.318, 21.918], [3.662, 1.108, 18.206], [9.836, 4.686, 23.624], [1.167, 2.057, 17.956], [8.99, 1.693, 19.306], [10.271, 9.82, 19.53], [7.105, 4.727, 18.964], [0.649, 4.736, 21.974], [3.329, 6.553, 23.995], [8.257, 4.501, 22.44], [3.916, 1.07, 20.251], [0.832, 3.012, 23.904], [8.702, 6.378, 24.085], [6.989, 9.957, 22.384], [5.121, 0.545, 15.674], [2.029, 10.31, 20.382], [5.705, 4.845, 21.877], [3.058, 7.25, 16.813], [5.797, 1.296, 22.148], [5.751, 8.244, 19.558], [4.472, 8.235, 23.506], [2.162, 3.008, 22.378], [4.41, 9.945, 17.165], [2.985, 8.262, 22.091], [1.874, 9.958, 22.461], [3.583, 3.007, 16.099], [4.524, 1.049, 23.758], [0.379, 1.306, 19.672], [3.506, 3.947, 18.803], [9.894, 8.028, 23.662], [0.642, 6.438, 23.966], [5.856, 8.127, 21.778], [3.062, 4.8, 22.151], [2.482, 8.873, 18.038], [6.05, 1.739, 24.766], [5.87, 2.529, 15.784], [6.238, 10.163, 18.065], [8.92, 2.958, 24.466], [7.198, 6.327, 22.568], [1.71, 4.785, 19.647], [8.308, 0.868, 23.036], [1.332, 7.178, 15.828], [4.592, 4.936, 23.66], [8.902, 5.626, 19.061], [10.335, 4.324, 19.328], [1.756, 5.923, 17.982], [4.956, 6.418, 19.721], [3.748, 3.013, 23.829], [7.477, 9.968, 20.4], [1.996, 6.638, 20.38], [5.37, 0.065, 13.036], [5.82, 6.765, 23.942], [3.002, 1.144, 22.237], [1.955, 6.462, 22.397], [7.071, 1.219, 18.987], [8.475, 6.538, 20.903], [6.28, 4.291, 24.446], [5.545, 2.314, 19.813], [1.387, 8.45, 19.552], [3.663, 8.767, 15.67], [8.879, 8.44, 20.223], [7.109, 2.806, 23.526], [9.44, 6.304, 12.798], [4.943, 7.476, 12.231], [2.851, 2.601, 17.714], [4.904, 7.991, 17.72], [9.382, 5.55, 16.991], [1.995, 2.67, 20.382], [1.785, 8.926, 13.866], [6.36, 0.054, 14.415], [1.338, 4.336, 15.927], [5.72, 5.07, 12.593], [9.727, 7.907, 14.042], [7.213, 1.601, 14.646], [7.689, 6.756, 13.554], [10.201, 7.344, 19.104], [7.594, 7.718, 18.846], [0.587, 5.835, 16.619], [9.408, 2.91, 15.851], [6.825, 6.611, 16.207]]}, "structure_after_r2SCAN": {"cell_angstrom": [10.5, 10.5, 30.0], "elements": "Si Si O O Si O Si O Si Si O O O O O O Si O O Si O O Si O O O O O Si O O O O Si O O Si Si O O Si O Si Si O O Si Si O O O O O O Si O O O O O O O Si O O Si O Si Si O O Si O O O O O O Hf O Hf O O O Hf O O O O O O O Hf O O Hf O O O Hf O Hf Hf Hf Hf O Hf O Hf Hf O Hf O O O O O Hf O O Hf Hf O O Hf Hf O O O O O O O O O Hf Hf O O O Hf O Hf Hf Al O Al O O O Ra Al O Ra O O O O O Al Ra Ra", "tags": "010100001110000111011110010011111110011000011100010101100011100111101110222111122111211111221222111121221221211221212112212121111211122211211112111111111111111111", "positions_angstrom": [[4.026, 0.804, 6.203], [3.232, 4.392, 15.471], [7.85, 9.579, 5.357], [8.047, 5.778, 9.799], [6.425, 9.243, 6.115], [7.815, 1.216, 8.571], [9.622, 6.257, 6.032], [5.628, 2.714, 8.851], [4.92, 8.125, 10.752], [2.823, 2.476, 10.89], [2.659, 5.782, 11.636], [0.784, 2.546, 5.512], [5.471, 4.987, 5.564], [0.204, 5.222, 5.332], [9.85, 6.064, 7.651], [6.234, 7.616, 9.913], [6.942, 2.087, 9.628], [1.905, 9.793, 9.425], [6.724, 6.075, 7.624], [6.646, 6.241, 9.212], [10.252, 4.426, 9.735], [3.566, 3.762, 10.214], [2.004, 4.716, 12.655], [9.876, 7.841, 5.686], [8.093, 5.905, 5.523], [4.8, 9.744, 10.663], [2.8, 4.302, 5.452], [1.184, 4.244, 7.525], [8.818, 4.546, 10.475], [6.474, 1.228, 10.904], [1.518, 6.269, 9.228], [2.112, 1.816, 9.595], [0.649, 5.386, 13.232], [4.694, 3.998, 9.119], [5.579, 5.156, 9.81], [3.598, 0.368, 7.737], [8.024, 10.09, 8.481], [2.357, 6.878, 10.452], [8.926, 4.803, 12.072], [4.524, 2.376, 6.047], [1.084, 0.961, 5.816], [5.212, 10.276, 5.731], [9.383, 9.387, 5.927], [9.044, 8.93, 11.129], [3.18, 4.428, 13.815], [4.04, 1.678, 11.575], [1.238, 4.073, 5.913], [2.177, 0.593, 8.526], [4.113, 4.438, 7.704], [7.552, 9.088, 14.916], [6.049, 7.687, 5.716], [3.724, 7.446, 9.851], [2.629, 0.649, 5.335], [8.13, 9.366, 9.883], [8.456, 8.346, 13.779], [6.734, 9.429, 7.717], [9.28, 9.691, 7.532], [1.032, 0.646, 7.403], [7.907, 3.229, 10.243], [1.812, 3.234, 11.96], [2.077, 0.008, 12.102], [10.432, 10.447, 5.234], [4.257, 4.004, 6.147], [8.16, 9.285, 12.468], [4.162, 5.654, 15.909], [1.381, 9.688, 10.961], [1.607, 8.062, 11.248], [0.467, 5.274, 8.545], [5.181, 0.508, 11.602], [9.482, 7.391, 11.257], [10.289, 9.94, 11.012], [6.55, 6.152, 6.03], [6.524, 9.811, 24.232], [8.99, 8.391, 22.89], [3.974, 9.934, 24.345], [5.164, 9.859, 20.353], [6.935, 4.188, 15.172], [1.137, 1.257, 22.262], [5.965, 4.557, 20.152], [0.997, 9.962, 24.388], [10.826, 1.388, 24.035], [7.393, 2.302, 17.492], [1.206, 8.313, 22.25], [4.232, 1.147, 18.359], [10.593, 4.725, 23.902], [1.791, 2.168, 18.37], [9.504, 1.689, 19.662], [10.863, 9.86, 19.837], [7.672, 4.696, 19.249], [1.396, 4.774, 22.273], [4.085, 6.592, 24.273], [9.014, 4.54, 22.718], [4.455, 1.101, 20.397], [1.589, 3.051, 24.182], [9.459, 6.417, 24.363], [7.745, 9.996, 22.662], [5.535, 0.505, 15.843], [2.628, 10.358, 20.673], [6.449, 4.854, 22.176], [3.477, 7.228, 17.037], [6.554, 1.335, 22.426], [6.323, 8.298, 19.786], [5.229, 8.274, 23.784], [2.919, 3.047, 22.656], [4.924, 9.904, 17.398], [3.742, 8.301, 22.369], [2.63, 9.997, 22.739], [3.989, 3.081, 16.21], [5.281, 1.088, 24.036], [0.917, 1.382, 19.98], [4.147, 3.969, 19.022], [10.651, 8.066, 23.94], [1.399, 6.477, 24.244], [6.534, 8.201, 22.076], [3.819, 4.839, 22.429], [3.008, 8.83, 18.33], [6.806, 1.778, 25.044], [6.307, 2.499, 15.904], [6.758, 10.15, 18.302], [9.676, 2.997, 24.744], [7.955, 6.366, 22.846], [2.29, 4.761, 19.888], [9.064, 0.907, 23.314], [1.742, 7.187, 16.108], [5.348, 4.975, 23.938], [9.479, 5.578, 19.284], [10.886, 4.316, 19.743], [2.252, 5.709, 18.135], [5.616, 6.443, 20.07], [4.505, 3.052, 24.107], [8.008, 9.944, 20.63], [2.648, 6.621, 20.613], [5.491, 0.064, 13.102], [6.577, 6.804, 24.22], [3.759, 1.183, 22.515], [2.712, 6.501, 22.675], [7.613, 1.273, 19.151], [9.019, 6.601, 21.102], [7.037, 4.33, 24.724], [6.113, 2.303, 20.088], [1.966, 8.473, 19.894], [4.16, 8.714, 15.925], [9.416, 8.459, 20.326], [7.866, 2.844, 23.804], [9.681, 6.432, 12.736], [4.856, 7.589, 12.252], [3.425, 2.668, 17.907], [5.412, 7.945, 17.991], [9.847, 5.624, 17.288], [2.698, 2.712, 20.691], [2.602, 8.538, 13.776], [6.583, 0.022, 14.444], [1.664, 4.349, 15.907], [5.897, 5.273, 12.714], [10.048, 7.988, 13.844], [7.465, 1.558, 14.579], [7.988, 6.758, 13.64], [10.832, 7.341, 19.387], [8.161, 7.735, 18.988], [1.026, 5.749, 16.808], [9.483, 3.211, 14.366], [7.327, 6.578, 16.436]]}, "run_times": ["melt and quench of 2 cells with the learned potential PET-MAD, 64 runs (162 atoms): 1,942 to 4,843 s each on 4 vCPUs (AMD EPYC, Intel Xeon).", "r²SCAN relaxation, 128 runs (162 atoms): 213 to 3,487 s each on 16 vCPUs (AMD EPYC, Intel Xeon).", "HSE06 single point, 4 runs (162 atoms): 489 to 642 s each on 16 vCPUs (AMD EPYC)."]}